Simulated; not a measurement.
{"formula": "Cs2Yb2SbP", "space_group": "P4mm", "property": "Bader charges", "method": {"name": "r²SCAN+rVV10, with Bader's analysis of the density", "program": "our DFT code", "known_error": "In our tests on over 100 crystals, our DFT code's and VASP's mean charges of an element differed by 0.01 e in the median, and by about 0.3 e at most, in perchlorates, where our DFT code's match a calculation with all the electrons."}, "notes": ["A Bader charge is not an oxidation state: in a salt it's usually smaller, and in an alloy it also counts how the atoms share the space.", "Our own script averages the atoms' charges, and gives any maximum of the density on a bond between two like atoms of a non-metal or metalloid to those atoms.", "Electrons between the atoms, as in an electride, count as an atom's unless the density has a maximum there.", "The values leave out spin–orbit coupling.", "The remaining notes are on the crystal's structure and ground state.", "r²SCAN binds trivalent Yb too weakly, by about 0.6 eV for each Yb atom beyond its usual error, and divalent YbCl₂ by 0.4, in our tests against measurement."], "caution": "The crystal's structure or ground state is in some doubt; see the notes after the results.", "values": {"mean_charges_e": {"Cs": 0.65, "Yb": 1.3, "Sb": -1.9, "P": -1.99}, "mean_basin_volumes_Å3": {"Cs": 42.3, "Yb": 20.1, "Sb": 54.2, "P": 44.8}}, "structure": {"cell": {"a": 5.13, "c": 8.502}, "sites": [["Cs", "1a", 0, 0, 0], ["Cs", "1b", 0.5, 0.5, 0.2549], ["Yb", "2c", 0.5, 0, 0.6504], ["Sb", "1a", 0, 0, 0.4441], ["P", "1b", 0.5, 0.5, 0.8]], "relaxed_in": "r²SCAN+rVV10", "starting_structure": "a calculated one from the Open Quantum Materials Database"}, "ground_state": {"method": "r²SCAN+rVV10", "program": "our DFT code", "energy_above_hull_meV_per_atom": 93, "magnetic_order": "none"}, "notes_on_the_results": {"notes": ["The remaining notes are on the crystal's structure and ground state.", "r²SCAN puts ytterbium's filled 4f states too high, which often closes a gap. In that functional the crystal's electrons nearly fill whole bands, so the real one may well be a semiconductor.", "Spin–orbit coupling takes the ground state's density of states at the Fermi level from 0.17 to 10.60 per eV per atom. So large a change may come from a sharp peak, and is then unreliable."]}, "run_times": {"this_property": ["Our DFT code, r²SCAN+rVV10 single point with Bader charges (6 atoms, 384 k-points): 79 s on 4 vCPUs (Intel Xeon)."]}}